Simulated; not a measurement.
{"formula": "C20H22Cl2CuN2O2", "space_group": "P-1", "property": "orbital make-up of the electronic states", "method": {"name": "r²SCAN+rVV10, with Löwdin's projections of the states", "program": "our DFT code", "known_error": "In our tests on 61 crystals, our DFT code and VASP agreed within 0.05 eV on a centre and 1 point on a share nine times in ten, but another choice of orbitals often changes a share by 10 to 60% of itself, and typically moves a centre by 0.1 eV, or by 0.3 for an early metal's d and 0.7 for a metal's p."}, "notes": ["Our DFT code projects the states on free atoms' orbitals, made orthogonal by Löwdin's method, and our own script averages over energy, so counts and shares are approximate.", "A shell's centre is the mean energy of the middle 80% of its filled states, over all its element's atoms, and its marks are the means around their 10% and 90% points. Its count includes its share of the bonds, so a formally empty shell has one too.", "What a shell has below the lowest energy that is counted, as in the 2s bands of N, O and F, is left out, so its count can be short.", "Energies are from the valence-band top, and states are counted down to −12 eV. A shell may have gaps between its marks, so its centre is a mean and needn't be a level. Weight in a distant band can pull a mark far out, and the centre too.", "The shares of the highest filled and the lowest empty state are means over any states that are degenerate with them. Those within 0.3 eV can differ, since a flatter band nearby can outweigh that state.", "The rest of the states lies in shells that aren't named, such as most elements' outer s, or in no orbital, as between the atoms. Most metals' empty p shells aren't projected on, so their neighbours' counts and shares take in part of that weight.", "The remaining notes are on the crystal's structure and ground state.", "r²SCAN binds monovalent Cu in oxides too weakly against divalent Cu and the metal, by about 0.1 eV for each Cu atom in our test against measurement. So it makes Cu₂O unstable against CuO and Cu, though the real one is stable.", "Without a U, the gap in r²SCAN+rVV10 of a compound with moments on an open d shell can be several times too narrow.", "r²SCAN+rVV10 can choose the wrong magnetic order, or give one to a crystal that really has none."], "caution": "The crystal's structure or ground state is in some doubt; see the notes after the results.", "values": {"filled_shells": {"N 2p": {"electrons_per_atom": 3.5, "centre_eV": -5.01, "lower_mark_eV": -9.4, "upper_mark_eV": -1.5}, "H 1s": {"electrons_per_atom": 0.7, "centre_eV": -5.78, "lower_mark_eV": -9.5, "upper_mark_eV": -3.5}, "Cu 3d": {"electrons_per_atom": 9.3, "centre_eV": -2.53, "lower_mark_eV": -4.8, "upper_mark_eV": -1.3}, "C 2p": {"electrons_per_atom": 2.7, "centre_eV": -5.53, "lower_mark_eV": -9.3, "upper_mark_eV": -2.1}, "O 2p": {"electrons_per_atom": 4.7, "centre_eV": -4.19, "lower_mark_eV": -8.1, "upper_mark_eV": -0.7}, "Cl 3p": {"electrons_per_atom": 5.1, "centre_eV": -4.23, "lower_mark_eV": -7.5, "upper_mark_eV": -2.6}}, "shares_within_0.3_eV_of_the_valence_band_top_percent": {"C 2p": 37, "O 2p": 27, "Cu 3d": 15, "N 2p": 10, "Cl 3p": 5, "H 1s": 2, "the rest": 4}, "shares_within_0.3_eV_of_the_conduction_band_bottom_percent": {"Cu 3d": 52, "O 2p": 16, "N 2p": 13, "C 2p": 8, "H 1s": 2, "the rest": 8}, "shares_of_the_highest_filled_state_percent": {"O 2p": 28, "C 2p": 26, "Cu 3d": 21, "N 2p": 15, "Cl 3p": 3, "H 1s": 2, "the rest": 6}, "shares_of_the_lowest_empty_state_percent": {"Cu 3d": 51, "O 2p": 16, "N 2p": 13, "C 2p": 9, "H 1s": 3, "the rest": 8}, "other_spins_edge_below_the_valence_band_top_eV": 0.08, "other_spins_edge_above_the_conduction_band_bottom_eV": 0.55, "top_and_bottom_have_opposite_spins": true}, "structure": {"cell": {"a": 7.01, "b": 8.431, "c": 8.95, "alpha": 63.59, "beta": 81.7, "gamma": 73.41}, "sites": [["N", "2i", 0.2285, 0.8391, 0.1546], ["H", "2i", 0.0091, 0.5355, 0.6146], ["H", "2i", 0.1049, 0.5316, 0.8702], ["H", "2i", 0.2459, 0.6201, 0.1045], ["H", "2i", 0.3359, 0.9103, 0.5336], ["H", "2i", 0.3595, 0.4883, 0.4023], ["H", "2i", 0.377, 0.7665, 0.3658], ["H", "2i", 0.4046, 0.2037, 0.982], ["H", "2i", 0.4181, 0.8309, 0.8769], ["H", "2i", 0.4117, 0.3852, 0.0282], ["H", "2i", 0.4161, 0.4422, 0.6781], ["H", "2i", 0.4795, 0.5995, 0.729], ["Cu", "1a", 0, 0, 0], ["C", "2i", 0.0111, 0.6547, 0.7807], ["C", "2i", 0.0436, 0.3433, 0.3622], ["C", "2i", 0.0541, 0.1897, 0.1846], ["C", "2i", 0.168, 0.1855, 0.4754], ["C", "2i", 0.1822, 0.0312, 0.3016], ["C", "2i", 0.2382, 0.032, 0.4457], ["C", "2i", 0.2667, 0.8699, 0.2745], ["C", "2i", 0.3505, 0.6727, 0.1377], ["C", "2i", 0.4593, 0.5227, 0.2933], ["C", "2i", 0.4963, 0.7326, 0.9917], ["O", "2i", 0.0005, 0.8014, 0.9518], ["Cl", "2i", 0.2314, 0.183, 0.6583]], "relaxed_in": "r²SCAN+rVV10", "starting_structure": "a measured one from the Crystallography Open Database"}, "ground_state": {"method": "r²SCAN+rVV10", "program": "our DFT code", "energy_above_hull_meV_per_atom": 227, "magnetic_order": "ferromagnetic", "kind_of_order_is_decided_in_this_method": false}, "notes_on_the_results": {"notes": ["The remaining notes are on the crystal's structure and ground state.", "Its volume ends 7% smaller than in the measured structure from which it began. The calculation leaves out thermal and zero-point expansion.", "The magnetic order is undecided, since the lowest states are too close to rank with confidence. The spins lie 7.0 Å or more apart and hardly couple, so they would be paramagnetic at all but the lowest temperatures.", "The gap depends on the order: in r²SCAN+rVV10 and on the same k-points, another state, with opposed spins and no net moment, has a gap that is 0.07 eV wider."]}, "run_times": {"this_property": ["Our DFT code, r²SCAN+rVV10 single point with density of states (49 atoms, 48 k-points, 504-point k-mesh for the density of states, spin-polarised): 5.5 min on 16 vCPUs (Intel Xeon)."]}}